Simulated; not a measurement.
{"formula": "Sc5ZrIn4", "space_group": "Pmmm", "property": "a calculation that gave no result", "of": {"calculation": "magnetocrystalline anisotropy", "settings": {"functional": "r2SCAN", "self-consistent": false}}, "method": {"name": "magnetocrystalline anisotropy, for the crystal as relaxed in r²SCAN", "program": "dft"}, "notes": ["The remaining notes are on the crystal's structure and ground state.", "r²SCAN can give a metal moments that are too large, or that the real one lacks, and can choose the wrong order."], "caution": "The crystal's structure or ground state is in some doubt; see the notes after the results.", "structure": {"cell": {"a": 3.218, "b": 4.284, "c": 16.411}, "sites": [["Sc", "1a", 0, 0, 0], ["Sc", "2q", 0, 0, 0.1959], ["Sc", "2q", 0, 0, 0.3951], ["Zr", "1h", 0.5, 0.5, 0.5], ["In", "2t", 0.5, 0.5, 0.0974], ["In", "2t", 0.5, 0.5, 0.3012]], "relaxed_in": "r²SCAN", "starting_structure": "a calculated one from the Alexandria database"}, "ground_state": {"method": "r²SCAN", "program": "dft", "energy_above_hull_meV_per_atom": 70, "magnetic_order": "ferrimagnetic", "kind_of_order_is_decided_in_this_method": false}, "notes_on_the_results": {"notes": ["The anisotropy is not settled, since the spins' response to spin–orbit coupling could not be solved.", "The remaining notes are on the crystal's structure and ground state.", "The magnetic order is undecided, since the lowest states are too close to rank with confidence."]}, "run_times": {"this_calculation": ["r²SCAN single point with force-theorem magnetic anisotropy, stopped by an error (10 atoms, 200 k-points, spin-polarised): 80 s on 16 vCPUs (AMD EPYC)."]}}